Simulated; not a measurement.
{"formula": "SrRuF6", "space_group": "C2", "property": "phonon spectrum", "method": {"name": "harmonic phonons by finite displacements in r²SCAN", "program": "The DFT code for the forces and phonopy 4.13 for the dynamical matrices, with our own scripts for the force constants, their interpolation and the sums", "known_error": "In our tests of r²SCAN on magnetic insulators, mostly with a U, the highest optical frequency at Γ, without any longitudinal shift, was typically 1% from the measured one and at worst 35% (17 crystals), and the entropy, which lacks the spins' part, up to 22% too low (4). Those tests had phonopy's usual interpolation, and not this one, which hasn't been tested against measurement. It's least sure for the softest sound waves, which it can make too stiff or too soft, and so for the displacements, above all in layers, chains or molecules."}, "notes": ["The force constants are from frozen waves at 6 distinct wavevectors, on a superlattice that is at least 11 Å across.", "The LO–TO splitting is from Born charges and ε∞ found by perturbation theory with PBEsol+U, on the crystal as relaxed in PBEsol+U, with a U of 3.5 eV on Ru, so the longitudinal modes and the highest frequency are less sure than the rest.", "The optical frequencies at Γ are without the shift of the longitudinal modes.", "The sums over the modes are given whether or not the crystal survives to each temperature, and leave out anharmonicity, thermal expansion and the spins' part.", "An instability between the calculated wavevectors could be missed, as could a weak one to a uniform strain.", "The Debye temperature is that of a Debye spectrum with the same mean frequency, and can lie far from the usual one, which rests on the sound waves.", "Wavevectors q are in the reciprocal axes of the conventional cell.", "The remaining notes are on the crystal's structure and ground state.", "r²SCAN can choose the wrong magnetic order, or give one to a crystal that really has none."], "caution": "The crystal's structure or ground state is in some doubt; see the notes after the results.", "structure": {"cell": {"a": 11.411, "b": 8.529, "c": 5.687, "beta": 115.77}, "sites": [["Sr", "2a", 0, 0, 0], ["Sr", "2b", 0, 0.3861, 0.5], ["Ru", "4c", 0.2483, 0.2873, 0.2867], ["F", "4c", 0.1223, 0.2454, 0.9233], ["F", "4c", 0.1316, 0.1698, 0.3954], ["F", "4c", 0.1368, 0.8258, 0.3529], ["F", "4c", 0.1416, 0.4585, 0.2753], ["F", "4c", 0.1458, 0.9115, 0.8261], ["F", "4c", 0.1536, 0.6078, 0.7143]], "relaxed_in": "r²SCAN", "starting_structure": "a calculated one from the Alexandria database"}, "values": {"has_imaginary_modes": false, "highest_frequency_cm-1": 669, "optical_frequencies_at_gamma_cm-1": [59, 60, 68, 69, 90, 94, 99, 109, 118, 134, 139, 146, 162, 162, 174, 178, 190, 196, 199, 205, 225, 226, 234, 237, 240, 250, 257, 280, 281, 290, 297, 304, 314, 472, 481, 499, 501, 550, 559, 560, 565, 593, 601, 624, 627], "highest_longitudinal_frequency_at_gamma_cm-1": 669, "frequencies_at_zone_boundary_cm-1": {"q = (1/2, 1/2, 0)": [35, 47, 52, 57, 65, 70, 82, 84, 102, 111, 114, 122, 126, 140, 152, 153, 161, 169, 183, 187, 197, 205, 213, 217, 228, 232, 233, 244, 255, 257, 277, 282, 297, 299, 304, 312, 477, 486, 488, 496, 550, 559, 565, 589, 600, 625, 635, 649], "q = (1/2, 1/2, 1/2)": [40, 51, 56, 68, 73, 78, 83, 96, 106, 109, 113, 120, 126, 131, 147, 155, 156, 178, 183, 186, 194, 202, 207, 221, 225, 236, 237, 244, 250, 255, 278, 279, 294, 295, 305, 309, 472, 488, 490, 521, 538, 552, 568, 592, 601, 623, 624, 640], "q = (1, 0, 0)": [46, 46, 54, 60, 62, 92, 98, 99, 101, 105, 112, 128, 131, 137, 139, 146, 161, 167, 180, 186, 199, 202, 216, 219, 226, 229, 238, 250, 255, 259, 276, 277, 295, 301, 305, 306, 475, 485, 495, 498, 534, 552, 564, 586, 591, 624, 645, 668], "q = (1, 0, 1/2)": [48, 52, 55, 66, 70, 82, 87, 91, 99, 105, 106, 113, 134, 135, 147, 150, 165, 179, 180, 193, 194, 200, 208, 210, 229, 234, 238, 247, 250, 253, 276, 281, 292, 295, 306, 306, 468, 479, 493, 512, 548, 550, 580, 590, 611, 621, 631, 635], "q = (0, 0, 1/2)": [53, 54, 66, 67, 79, 80, 88, 94, 102, 107, 119, 125, 126, 138, 147, 148, 157, 159, 183, 183, 192, 201, 210, 213, 221, 235, 247, 248, 250, 253, 277, 278, 293, 301, 301, 311, 481, 484, 495, 523, 546, 548, 582, 587, 601, 616, 624, 624]}, "dispersion_cm-1": {"(ζ, 0, 0)": {"ζ = 0": [0, 0, 0, 59, 61, 68, 69, 90, 97, 99, 109, 127, 134, 139, 146, 162, 162, 178, 188, 190, 196, 205, 216, 225, 227, 237, 240, 240, 250, 257, 281, 283, 293, 298, 304, 314, 476, 481, 499, 501, 559, 560, 560, 571, 593, 622, 627, 666], "ζ = 1/2*": [36, 46, 55, 58, 64, 70, 76, 88, 97, 100, 114, 124, 130, 137, 150, 154, 160, 178, 185, 192, 194, 204, 210, 223, 224, 233, 239, 245, 254, 259, 279, 280, 295, 300, 302, 311, 480, 486, 488, 497, 549, 557, 563, 582, 590, 625, 634, 667], "ζ = 1": [46, 46, 54, 60, 62, 92, 98, 99, 101, 105, 112, 128, 131, 137, 139, 146, 161, 167, 180, 186, 199, 202, 216, 219, 226, 229, 238, 250, 255, 259, 276, 277, 295, 301, 305, 306, 475, 485, 495, 498, 534, 552, 564, 586, 591, 624, 645, 668]}, "(0, ζ, 0)": {"ζ = 0": [0, 0, 0, 59, 60, 68, 69, 90, 94, 104, 112, 118, 134, 146, 152, 162, 163, 174, 189, 190, 196, 199, 207, 225, 226, 234, 237, 241, 250, 257, 280, 288, 290, 297, 306, 317, 472, 483, 499, 501, 550, 560, 565, 588, 601, 616, 624, 653], "ζ = 1/2*": [32, 47, 47, 59, 66, 75, 85, 87, 96, 107, 108, 124, 133, 138, 148, 156, 162, 166, 185, 189, 196, 204, 208, 222, 229, 231, 235, 244, 255, 256, 278, 282, 295, 300, 302, 312, 470, 485, 496, 497, 545, 556, 567, 595, 595, 624, 635, 651], "ζ = 1": [46, 46, 54, 60, 62, 92, 98, 99, 101, 105, 112, 128, 131, 137, 139, 146, 161, 167, 180, 186, 199, 202, 216, 219, 226, 229, 238, 250, 255, 259, 276, 277, 295, 301, 305, 306, 475, 485, 495, 498, 534, 552, 564, 586, 591, 624, 645, 668]}, "(0, 0, ζ)": {"ζ = 0": [0, 0, 0, 59, 60, 68, 69, 90, 99, 102, 109, 118, 135, 139, 146, 162, 170, 177, 178, 194, 197, 205, 214, 225, 226, 235, 237, 240, 250, 258, 280, 281, 290, 300, 304, 314, 473, 481, 501, 502, 559, 559, 560, 593, 599, 623, 627, 636], "ζ = 1/4*": [35, 37, 55, 59, 63, 72, 83, 88, 103, 113, 115, 120, 126, 135, 138, 158, 168, 172, 184, 189, 194, 202, 207, 220, 227, 230, 244, 244, 249, 256, 278, 280, 292, 300, 303, 312, 475, 487, 494, 514, 553, 554, 568, 588, 602, 622, 625, 630], "ζ = 1/2": [53, 54, 66, 67, 79, 80, 88, 94, 102, 107, 119, 125, 126, 138, 147, 148, 157, 159, 183, 183, 192, 201, 210, 213, 221, 235, 247, 248, 250, 253, 277, 278, 293, 301, 301, 311, 481, 484, 495, 523, 546, 548, 582, 587, 601, 616, 624, 624]}}, "density_of_states": {"bin_width_cm-1": 40, "percent_of_modes": [1, 11, 11, 10, 10, 12, 10, 9, 0, 0, 0, 2, 6, 4, 5, 6, 1]}, "mean_frequency_cm-1": 271, "mean_frequency_by_element_cm-1": {"Sr": 134, "Ru": 272, "F": 293}, "debye_temperature_of_the_mean_frequency_K": 519, "widest_gap_cm-1": 151, "branch_groups": [{"branches": 30, "range_cm-1": [0, 260], "kinetic_energy_percent": {"F": 69, "Sr": 20, "Ru": 11}}, {"branches": 6, "range_cm-1": [276, 317], "kinetic_energy_percent": {"F": 86, "Ru": 13}}, {"branches": 4, "range_cm-1": [468, 526], "kinetic_energy_percent": {"F": 95}}, {"branches": 8, "range_cm-1": [534, 669], "kinetic_energy_percent": {"F": 80, "Ru": 20}}], "zero_point_energy_meV_per_atom": 50.3, "vibrational_free_energy_meV_per_atom": {"50 K": 50, "100 K": 47, "200 K": 32, "298 K": 9, "600 K": -103, "1000 K": -307}, "vibrational_entropy_J_per_K_mol_atoms": {"50 K": 3.0, "100 K": 8.8, "200 K": 19.1, "298 K": 26.9, "600 K": 42.7, "1000 K": 55.1}, "isochoric_heat_capacity_J_per_K_mol_atoms": {"50 K": 5.4, "100 K": 11.6, "200 K": 18.0, "298 K": 21.0, "600 K": 23.8, "1000 K": 24.5}, "isochoric_specific_heat_at_298_K_J_per_g_K": 0.554, "mean_on_site_force_constant_N_per_m": {"Sr": 111, "Ru": 718, "F": 133}, "rms_displacement_along_one_axis_at_298_K_Å": {"Sr": 0.103, "Ru": 0.101, "F": 0.149}, "rms_displacement_along_one_axis_at_0_K_Å": {"Sr": 0.042, "Ru": 0.038, "F": 0.071}, "rms_displacement_by_axis_at_298_K_Å": {"Sr": {"a": 0.1, "b": 0.108, "c": 0.1}, "Ru": {"a": 0.093, "b": 0.108, "c": 0.101}, "F": {"a": 0.149, "b": 0.148, "c": 0.148}}}, "ground_state": {"method": "r²SCAN", "program": "dft", "energy_above_hull_meV_per_atom": null, "magnetic_order": "antiferromagnetic", "kind_of_order_is_decided_in_this_method": false}, "notes_on_the_results": {"notes": ["For the interpolation, each force constant, apart from the dipoles' part, which is summed by Ewald's method, is shared among its pair's periodic images, with weights that fall as the seventh power of their distance, and the shares are then adjusted to meet Born and Huang's conditions of rotational invariance and zero stress. That leaves the modes at the superlattice's own wavevectors as they were calculated.", "The zone's boundary is listed only where a wave doubles the cell. The softest mode there has 38% of its kinetic energy on F, 32% on Sr and 30% on Ru. F moves furthest.", "The forces are those of its calculated antiferromagnetic order at 0 K.", "The dispersion's lines are in the reciprocal axes of the conventional cell, and run from Γ up to the wave that doubles the primitive cell. A point with * is interpolated, which is least sure for the lowest branches, and can make a real mode imaginary, or an imaginary one real. At ζ = 0 the longitudinal modes have their shift for that direction.", "The remaining notes are on the crystal's structure and ground state.", "The crystal's relaxation began in space group P312 with 8 atoms in the primitive cell, and didn't keep that symmetry.", "The magnetic order is undecided, since the lowest states are too close to rank with confidence.", "The gap depends on the order: in r²SCAN and on the same k-points, another state, with a net moment of 2.0 μB per formula unit, has a gap that is 0.06 eV narrower.", "Without a U, the gap in r²SCAN of a compound with moments on an open d shell can be several times too narrow.", "The ground state leaves out spin–orbit coupling, which is strong on Ru, and can change or remove the moments, and with them the order and any gap."]}, "run_times": {"this_property": ["r²SCAN single point, 220 runs (spin-polarised): from 56 s (32 atoms, 120 k-points) to 5.5 min (64 atoms, 60 k-points) on 16 vCPUs, summing to 9.1 h.", "PBEsol+U single point, 2 runs (32 atoms, 24 k-points, spin-polarised): 27 to 28 s each on 4 vCPUs (AMD EPYC).", "PBEsol+U single point (32 atoms, 96 k-points, spin-polarised): 27 s on 16 vCPUs (AMD EPYC).", "PBEsol+U search for the lowest filling of the orbitals (32 atoms, 9 k-points, spin-polarised, light settings): 2.9 min on 4 vCPUs (AMD EPYC).", "PBEsol+U relaxation (32 atoms, 24 k-points, spin-polarised, 5 steps): 18 s on 16 vCPUs (AMD EPYC).", "PBEsol+U single point with band energies, 2 runs (32 atoms, 96 k-points, spin-polarised): 38 s (bands at 24 k-points) and 56 s (bands at 52 k-points) on 16 vCPUs (AMD EPYC).", "PBEsol+U DFPT permittivity and Born charges with their ground state (32 atoms, 45 k-points, 96-point k-mesh for the field's response in a reduced basis, spin-polarised): 8.0 min on 32 vCPUs (AMD EPYC).", "phonopy, phonon spectrum and thermal properties from given force constants (16 atoms): 5 s on 4 vCPUs (AMD EPYC).", "phonopy, phonon spectrum and thermal properties from given force constants (16 atoms): 29 s on 1 vCPU (Intel Xeon).", "phonopy, phonon density of states from given force constants (16 atoms): 9 s on 1 vCPU (Intel Xeon).", "phonopy, phonon dispersion from given force constants (16 atoms): 1 s on 1 vCPU (Intel Xeon).", "Together these used 151 vCPU-hours."]}}